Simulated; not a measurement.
{"formula": "Na3Sb", "space_group": "P6_3/mmc", "property": "the gap, split-off energies, and Rashba and valley splittings of an insulator", "method": {"name": "a study of the band edges with spin–orbit coupling, starting from the crystal as relaxed in r²SCAN+rVV10", "program": "dft", "settings": {"functional": "r2SCAN"}, "run_in": "r²SCAN with spin–orbit coupling", "as_run": ["The DFT code calculated the crystal again in r²SCAN with spin–orbit coupling, self-consistently and with no atom moved."], "in_general": "The DFT code finds the band edges self-consistently with spin–orbit coupling, on the ground state's structure. A Rashba or other linear coefficient is half the slope at which the spins' branches part, from where time reversal joins them. In r²SCAN, split-off energies lie typically 5% under the measurements in Carrier and Wei (arXiv:cond-mat/0403409). One giant Rashba splitting matches Sakano's photoemission (arXiv:1205.3005). The gaps are too narrow. The DFT code gives the levels and spins. Our own scripts take their differences and slopes, and take the crystal field out of a split-off energy by Hopfield's model."}, "notes": ["The DFT code calculated the crystal again in r²SCAN with spin–orbit coupling, self-consistently and with no atom moved.", "The crystal has an inversion, which with time reversal keeps every level twofold, so no band's spins are split."], "values": {"band_gap_with_spin–orbit_coupling_in_r²SCAN_in_eV": 0.85, "split-off_energy_of_the_valence_edge_in_r²SCAN_in_eV": null, "spin_splitting_at_the_valence_edge_in_r²SCAN_in_meV": 0, "linear_coefficient_of_the_valence_edge's_spin_splitting_in_r²SCAN_in_eV_Å": 0, "share_of_Rashba's_pattern_in_the_valence_edge's_spins_in_r²SCAN_in_%": 0, "share_of_the_valence_edge's_spins_on_one_axis_in_r²SCAN_in_%": null, "overall_share_of_the_valence_edge's_spins_on_one_axis_in_r²SCAN_in_%": null, "split-off_energy_of_the_conduction_edge_in_r²SCAN_in_eV": null, "spin_splitting_at_the_conduction_edge_in_r²SCAN_in_meV": 0, "linear_coefficient_of_the_conduction_edge's_spin_splitting_in_r²SCAN_in_eV_Å": 0, "share_of_Rashba's_pattern_in_the_conduction_edge's_spins_in_r²SCAN_in_%": 0, "share_of_the_conduction_edge's_spins_on_one_axis_in_r²SCAN_in_%": null, "overall_share_of_the_conduction_edge's_spins_on_one_axis_in_r²SCAN_in_%": null, "valley_splitting_of_the_valence_edge_in_r²SCAN_in_meV": 0}, "structure": {"cell": {"a": 5.305, "c": 9.436}, "sites": [["Na", "2b", 0, 0, 0.25], ["Na", "4f", "1/3", "2/3", 0.5832], ["Sb", "2c", "1/3", "2/3", 0.25]], "relaxed_in": "r²SCAN+rVV10", "starting_structure": "a measured one from the Crystallography Open Database"}, "notes_on_the_results": {"notes": ["Band gap with the coupling: 0.85 eV, direct, at Γ, against 1.02 eV without it.", "Without the coupling, neither edge is a threefold level that lies clear of the other bands, so no split-off energy is given."]}, "run_times": {"this_calculation": ["r²SCAN single point, 2 runs (8 atoms): 5 s (75 k-points) and 6 s (196 k-points) on 4 vCPUs (Intel Xeon).", "r²SCAN single point with band energies, 2 runs (8 atoms, 75 k-points): 4 s (bands at 3 k-points) and 7 s (bands at 48 k-points) on 4 vCPUs (Intel Xeon).", "r²SCAN+SOC single point with band energies (8 atoms, 75 k-points, with a search for the band edges over many further k-points): 5 s on 16 vCPUs (AMD EPYC).", "Together these used 2.8 vCPU-minutes."]}}